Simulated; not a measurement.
{"formula": "Ti6InC", "space_group": "R-3", "property": "plasma frequency and Fermi velocity", "method": {"name": "r²SCAN", "program": "The DFT code and BoltzTraP2 26.3.1", "known_error": "In our tests on 28 metals, its plasma frequencies missed the measured ones by 13% in the median and were mostly too high, most of all in the magnets Fe and FeSn, at 1.7 and 2.6 times the measured."}, "notes": ["BoltzTraP2 interpolated the bands from 732 irreducible k-points. The sums over the Fermi surface are at 300 K, without spin–orbit coupling. The plasma frequency is Drude's, unscreened. All electrons are taken to have one mean free path λ, which isn't calculated. Correlations that make electrons heavier are left out.", "These are the figures of the magnetic order that is given, and can change much with that order."], "caution": "The crystal's structure or ground state is in some doubt; see the notes after the results.", "values": {"plasma_frequency_eV": 1.94, "rms_fermi_velocity_1e5_m_per_s": 1.89, "resistivity_times_mean_free_path_1e-16_ohm_m2": 26.8, "lowest_plasma_frequency_eV": 1.85, "highest_plasma_frequency_eV": 2.09, "resistivity_times_mean_free_path_along_best_axis_1e-16_ohm_m2": 24.2, "resistivity_times_mean_free_path_along_worst_axis_1e-16_ohm_m2": 28.3, "spin_polarisation_of_current_percent": 18}, "structure": {"cell": {"a": 7.947, "c": 7.174}, "sites": [["Ti", "18f", 0.0725, 0.2454, 0.6609], ["In", "3a", 0, 0, 0], ["C", "3b", 0, 0, 0.5]], "relaxed_in": "r²SCAN", "starting_structure": "a calculated one from the Alexandria database"}, "ground_state": {"method": "r²SCAN", "program": "dft", "energy_above_hull_meV_per_atom": 80, "magnetic_order": "ferromagnetic", "kind_of_order_is_decided_in_this_method": false}, "notes_on_the_results": {"notes": ["The plasma frequency is 1.85 eV in the ab plane and 2.09 along c, with a root mean square of 1.94.", "The resistivity times λ is 28.3 × 10⁻¹⁶ Ω m² in the ab plane and 24.2 along c, with a harmonic mean of 26.8.", "The mean plasma frequency is 1.48 eV for the majority spin and 1.24 eV for the minority spin, which add in squares. In these sums the two spins have 0.36 and 0.30 states per eV and atom, with root-mean-square velocities of 1.96 and 1.79 × 10⁵ m/s. With one relaxation time, the current's spin polarisation is 18%, in favour of the majority spin.", "The remaining notes are on the crystal's structure and ground state.", "The magnetic order is undecided, since the lowest states are too close to rank with confidence. DFT often gives a metal weak moments that the real one lacks, so this one's may not be real."]}, "run_times": {"this_property": ["r²SCAN single point with band energies, 5 runs (8 atoms, 800 k-points, spin-polarised): from 21 s (bands at 96 k-points) to 40 s (bands at 732 k-points) on 16 vCPUs (AMD EPYC), summing to 2.4 min.", "BoltzTraP2, band interpolation and Boltzmann transport, 3 runs (8 atoms): from 5 s (12 bands, 96 irreducible k-points) to 8 s (13 bands, 732 irreducible k-points) on 4 vCPUs (AMD EPYC), summing to 19 s.", "Together these used 39 vCPU-minutes."]}}